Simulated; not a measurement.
{"formula": "MgIn2Sn6", "space_group": "C2/m", "property": "electric field gradients and quadrupole couplings", "method": {"name": "r²SCAN", "program": "dft", "known_error": "These runs use's own PAW data, which differ from the ground state's."}, "notes": ["The gradients are for atoms at rest. Vzz is the tensor's principal value of largest size. A coupling is the size of eQVzz/h, for the isotope's tabulated quadrupole moment Q (Stone, IAEA, INDC(NDS)-0833, 2021). A site's number counts its element's sites in the structure's order.", "Spin–orbit coupling is left out, which can move the gradients at and beside In and Sn. In our tests it moved some heavy elements' by next to nothing, and Bi's in Bi₂Se₃ by over half."], "caution": "Some of these results are doubtful; see the notes after them.", "values": {"sites": {"Mg": {"Vzz_1e21_V_per_m2": 3.86, "asymmetry": 0.02, "isotope": "25Mg", "quadrupole_coupling_size_MHz": 18.6, "highest_NQR_line_MHz": 5.57}, "In": {"Vzz_1e21_V_per_m2": -7.53, "asymmetry": 0.0, "Vzz_axis": "towards a neighbouring Sn", "isotope": "115In", "quadrupole_coupling_size_MHz": 141, "highest_NQR_line_MHz": 23.4}, "Sn1": {"Vzz_1e21_V_per_m2": -14.5, "asymmetry": 0.65}, "Sn2": {"Vzz_1e21_V_per_m2": -13.2, "asymmetry": 0.43}}}, "structure": {"cell": {"a": 13.286, "b": 9.466, "c": 4.75, "beta": 90.35}, "sites": [["Mg", "2a", 0, 0, 0], ["In", "4i", 0.3015, 0, 0.1782], ["Sn", "4i", 0.1862, 0, 0.6798], ["Sn", "8j", 0.0667, 0.2644, 0.7413]], "relaxed_in": "r²SCAN", "starting_structure": "a calculated one from the Alexandria database"}, "ground_state": {"method": "r²SCAN", "program": "dft", "energy_above_hull_meV_per_atom": 68, "magnetic_order": "none"}, "notes_on_the_results": {"notes": ["By Löwdin's projections in the DFT code, In's p orbital along the axis of Vzz holds 0.69 electrons, and the two across it 0.63 each on average. These counts move charge from anions to cations, so they compare only between sites with like neighbours, and to about 0.03 electron. In our tests an imbalance of under 0.2 electron followed the gradient poorly.", "At Mg, Sn1 and Sn2, a coarser mesh of k-points may change the gradient by up to a quarter, or by 0.04 × 10²¹ V/m² where it is small.", "The remaining notes are on the crystal's structure and ground state.", "The ground state's bands, in r²SCAN, touch or overlap only slightly, and that functional can close a real gap."]}, "run_times": {"this_property": ["r²SCAN single point with electric field gradients (9 atoms, 1,400 k-points): 62 s on 16 vCPUs (Intel Xeon).", "r²SCAN single point with electric field gradients on a coarser k-mesh as a check (9 atoms, 672 k-points): 70 s on 4 vCPUs (Intel Xeon).", "r²SCAN single point (9 atoms, 120 k-points): 18 s on 4 vCPUs (AMD EPYC).", "Together these used 22 vCPU-minutes."]}}